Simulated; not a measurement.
{"formula": "Hf3GeO8", "space_group": "P-43m", "property": "point defect", "of": {"defect": "Al on Ge's site"}, "method": {"name": "r²SCAN supercell at one k-point, searched from several starting structures in PBEsol, relaxed in VASP, given its energies by single points in our DFT code, corrected for its size, and set against HSE06's band edges", "program": "VASP 6.6.1 for the supercells' structures, with our DFT code for their energies, our DFT code for the band edges and the permittivity, and pydefect 0.10.1 for the correction", "known_error": "Twenty-four acceptors' levels were 0.26 eV from measured ones on average, and mostly too deep, and localised holes were up to 0.8 eV too deep; formation energies were 0.5 eV off for Schottky and Frenkel pairs, nearly all in halides, and a like calculation of neutral oxygen vacancies was 0.8 eV off. All those tests but the oxygen vacancies' had VASP's energies for the supercells, and not our DFT code's. The cells weren't relaxed again in our DFT code, which would usually change the energies only slightly. A capture's relaxation and emission peak are more sensitive to that."}, "notes": ["Charges from +1 to −1 were calculated, in a supercell of 96 atoms whose images lie 10.1 Å apart. There, at one mean-value k-point, away from Γ, VASP relaxed twelve defect structures with PBEsol, and then, with r²SCAN, the best at each charge that the defect held. A relaxation stops, often at its first step in the second functional, once it is predicted to gain under 4 meV more in the first or 8 meV in the second, and that gain is counted. One that runs out of steps may have up to 50 meV left. The size correction (after Kumagai and Oba) uses a static permittivity of 19.7.", "The remaining notes are on the crystal's structure and ground state.", "The gap in r²SCAN is typically 20 to 30% too narrow, by our tests."], "caution": "Some of these results are doubtful; see the notes after them.", "structure": {"cell": {"a": 5.036}, "sites": [["Hf", "3c", 0, 0.5, 0.5], ["Ge", "1a", 0, 0, 0], ["O", "4e", 0.2043, 0.2043, 0.2043], ["O", "4e", 0.6997, 0.6997, 0.6997]], "relaxed_in": "r²SCAN", "starting_structure": "a calculated one from the Alexandria database"}, "values": {"host_band_gap_eV": 6.1, "stable_charges": [1, 0, -1], "transition_levels": [{"charges": "+1/0", "above_valence_band_eV": 0.87, "below_conduction_band_eV": 5.24}, {"charges": "0/-1", "above_valence_band_eV": 0.98, "below_conduction_band_eV": 5.13, "kind": "hole localised at the defect"}], "formation_energy_with_fermi_level_at_valence_band_top_eV": {"+1": null, "0": 1.95, "-1": 2.93}, "formation_energy_with_fermi_level_in_mid_gap_eV": -0.12, "growth_for_these_energies": {"favours_the_defect": "most", "chemical_potentials_from_elements_at_0_K_eV": {"Al": -6.62, "Ge": -3.36}, "in_equilibrium_with": ["the phases into which the crystal would decompose, in its place", "O₂ gas at 1000 K and 1 bar", "solid HfO₂ from the Materials Project", "solid HfGeO₄ from the Materials Project", "solid Al₂O₃ from the Materials Project"]}, "unpaired_electrons": {"+1": null, "0": 1, "-1": 0}, "capture_of_a_carrier": {"charge_before": 0, "captures": "electron", "zero_phonon_line_eV": 5.13, "relaxation_energy_eV": 1.16, "mean_phonon_energy_meV": 50, "huang_rhys_factor": 23.3, "classical_barrier_to_nonradiative_capture_eV": 3.4, "emission_peak_if_radiative_eV": 3.97, "emission_width_at_300_K_eV": 0.65}}, "ground_state": {"method": "r²SCAN", "program": "our DFT code", "energy_above_hull_meV_per_atom": 13, "magnetic_order": "none"}, "notes_on_the_results": {"notes": ["Aligned by the mean electrostatic potential, HSE06's valence-band top lies 0.74 eV below r²SCAN's, and its conduction-band bottom 0.50 eV above r²SCAN's, whose gap is 4.86 eV with the supercell's settings. These values leave out spin–orbit coupling, which hardly changes the ground state's gap. Unless it is said below, a deep level stays put while those edges move, so its depth changes by that edge's shift.", "The formation energies and levels are from single points in our DFT code with r²SCAN, at the same k-point, on the structures that VASP relaxed: the perfect cell's and the defect's at charges of +1, 0 and −1, and also as the trapped hole distorts it. The elements' energies are our DFT code's too, as the chemical potentials are. The structures, the spins, the orbitals that decide which states count and the relaxation that follows a capture are VASP's. So are r²SCAN's own gap and band edges above, and the energy by which the perfect crystal traps a carrier, which therefore compares only roughly with the energies here.", "At the level (0/−1) the hole is localised on a single O (one with 3 Hf neighbours). Its energy is taken from the orbital that it empties, in the distorted cell with that orbital filled, since r²SCAN would spread it out, and moves with the valence-band top from r²SCAN to HSE06.", "At a charge of −1, it has 4 O at 1.80 Å, where Ge had 4 O at 1.78 Å. At a charge of +1, it has 5 O at 1.78 to 2.05 Å, where Ge had 4 O at 1.78 Å, and lies 0.5 Å off the site, and one O atom has moved 1.0 Å off its site, and two O have formed a bond of 1.51 Å. At a charge of 0 the defect has the localised hole. 65% of its orbital is on one O. The O's 3 bonds to Hf, of 2.07 Å, lengthen by 0.09 Å.", "These energies put the crystal 13 meV per atom above its competing phases of other formulas, which is within the functional's error, so it is taken as level with them, which narrows the chemical potentials' range or fixes them.", "At a charge of 0 the defect can capture an electron from the conduction-band bottom, which frees 5.13 eV. The atoms then move, by 3.1 amu^½ Å in mass-weighted distance, and give 1.16 eV to phonons, so the emission peaks at 3.97 eV. Of that relaxation, 0.34 eV is the correction for the cell's size, mostly for the ions' polarisation beyond it. The motion and its forces are only those within the cell. By the forces that set off that motion, the phonons' mean energy is 50 meV, and so the Huang–Rhys factor is 23. That makes the band 0.56 eV wide at half its height in the cold, and 0.65 eV at 300 K. The two states' parabolas cross 3.4 eV up, which is the classical barrier to capture without light. Any error in HSE06's gap passes into these energies. Stiff modes rule the phonons' mean energy, so the Huang–Rhys factor is a lower bound. The electron is taken from its band's edge, though by this method it first traps itself in this crystal, by 0.31 eV, which would lower the zero-phonon line by as much. In our tests in GaN, this method's emission peaks were 0.15 to 0.9 eV too low.", "By this method a hole also traps itself in the perfect crystal, by 0.71 eV, so no more than the rest of its depth binds it to the defect.", "O₂ is taken as no richer than at 1000 K and 1 bar, and all else is at 0 K. With the Fermi level less than 3.18 eV below the conduction-band bottom its energy is below zero, so it would form until it had pushed the Fermi level back.", "By this method, the last hole at a charge of +1 is bound hardly more deeply, if at all, than one that traps itself in the perfect crystal, which gains 0.71 eV with its self-interaction avoided. So it may belong or pass to the host, and that charge may not be stable. The charge 0 is stable by only 0.06 eV, which is within this method's error, so it may not be stable at all. This Al has no valence electron left to give once the defect's charge is −1, so at +1 the further holes are on the host's atoms. Only the nearest neighbours are listed, so longer bonds may be left out. HSE06 often makes so wide a gap too narrow, by a few tenths of an eV or, in the widest, by over 2 eV, so levels may lie further from one edge or both than is given, and one just inside the true gap may be missed. The edges' error also passes into the formation energies of charged states, and of those with a shallow or localised carrier.", "Another form of this crystal is 1 meV per atom lower, so this one may be unstable to a distortion that this supercell can't hold.", "With two or more holes, this defect may have a lower structure than the search found, since two O atoms can then bond, and not every pair was tried. So the values that this is likeliest to change aren't given, and the others are for the structures that were found."]}, "run_times": {"this_property": ["Our DFT code, r²SCAN single point, 6 runs: from 7 s (12 atoms, 5×5×5 k-mesh) to 1.8 min (96 atoms, 1 k-point) on 4 vCPUs, summing to 6.4 min.", "Our DFT code, HSE06 single point with band energies (12 atoms, 54 k-points, bands at 1 k-point): 20 s on 16 vCPUs (AMD EPYC).", "Our DFT code, r²SCAN single point with band energies, 2 runs (12 atoms, 128 k-points): 7 s (bands at 4 k-points) and 11 s (bands at 18 k-points) on 4 vCPUs (AMD EPYC).", "Our DFT code, r²SCAN DFPT Γ-point phonons, permittivity and Born charges with their ground state (12 atoms, 5×5×5 k-mesh, further k-points of its own for the field's response): 22 s on 16 vCPUs (AMD EPYC).", "pydefect, finite-size charge corrections, 16 runs: 2 to 6 s each on 4 vCPUs (AMD EPYC), summing to 54 s.", "Its runs, timed or not, include those on the perfect crystal, and any on an element, but not those behind its hull of competing phases."]}}